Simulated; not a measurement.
{"formula": "La2Pt3GaSn4", "space_group": "P-4m2", "property": "optical response and colour of a metal", "method": {"name": "r²SCAN", "program": "dft", "known_error": "In our tests on 21 metals, its reflectance near 633 nm missed the measured one by 4 percentage points in the median, but by 19 to 28 in copper, TiN and AuAl₂, and in an earlier test by 38 in VN."}, "notes": ["The spectrum is that of independent particles, without local fields or spin–orbit coupling. The free electrons' damping isn't calculated, but taken as 0.1 eV. The transitions between bands are smeared by 0.1 eV, and their lifetimes, which would smooth peaks and dips, are left out.", "A reflectance is a flat surface's at normal incidence, and the colour is that of its mirror reflection in daylight. They and ε are means over polarisations. The film is free-standing and has that mean ε, and the sunlight is AM1.5G. The sphere is far smaller than the wavelength, and a value for a range is a mean over photon energy.", "r²SCAN misplaces the f levels of La, so the transitions from or to them are unreliable.", "The lowest plasmon is taken as the first energy at which ε₁ rises through zero with an ε₂ under 2, or under 5 if that zero is sharp. The strongest peak of energy loss can lie far higher. Over 8 eV ε₁ often grazes zero, so the plasmon can be many eV wide, and another zero could have counted. Its energy hasn't been tested against measurement.", "The remaining notes are on the crystal's structure and ground state.", "r²SCAN puts grey tin, the reference for Sn, about 0.1 eV per atom too far below white tin, the metal (against the real difference in Mehl et al., arXiv:2010.07168). So a metal's formation energy can be about 0.1 eV too high for each Sn atom, as our fit to measured intermetallics also finds, with a wide scatter. That changes its energy above the hull only where elemental Sn is a competing phase."], "structure": {"cell": {"a": 4.625, "c": 10.749}, "sites": [["La", "2g", 0, 0.5, 0.2436], ["Pt", "1a", 0, 0, 0], ["Pt", "2g", 0, 0.5, 0.6249], ["Ga", "1b", 0.5, 0.5, 0], ["Sn", "1c", 0.5, 0.5, 0.5], ["Sn", "1d", 0, 0, 0.5], ["Sn", "2g", 0, 0.5, 0.867]], "relaxed_in": "r²SCAN", "starting_structure": "a calculated one from the Alexandria database"}, "values": {"unscreened_plasma_energy_of_free_electrons_eV": 4.21, "least_unscreened_plasma_energy_over_polarisations_eV": 2.52, "polarisation_of_plasmon_and_onset": "across c", "lowest_plasmon_eV": 13.11, "interband_onset_eV": null, "reflectance_percent": {"450 nm": 50, "550 nm": 50, "633 nm": 53, "650 nm": 53}, "permittivity_at_633_nm": {"ε1": -0.7, "ε2": 18}, "interband_ε2": {"0.5 eV": 60, "0.75 eV": 26, "1 eV": 25, "1.25 eV": 21, "1.5 eV": 22, "2 eV": 17, "3 eV": 13, "5 eV": 7.5}, "plasmonic_quality_−ε1/ε2_at_633_nm": 0.04, "colour_CIELAB": {"L*": 77, "a*": 1, "b*": 2, "C*": 2}, "sunlight_absorbed_by_an_opaque_piece_percent": 43, "daylight_through_a_10_nm_film_percent": 27, "width_of_hyperbolic_range_eV": 0.0, "absorption_of_a_small_sphere_in_water_um2_per_um3": {"400 to 700 nm": 17, "700 to 1350 nm": 6.3}, "mean_interband_ε2_from_800_to_2500_nm": 27}, "ground_state": {"method": "r²SCAN", "program": "dft", "energy_above_hull_meV_per_atom": 48, "magnetic_order": "none"}, "notes_on_the_results": {"notes": ["The free electrons' plasma energy is 4.21 eV (4.8 across c and 2.5 along c). The plasmon is given for light polarised across c, where the crystal conducts best. With the transitions between bands, the lowest plasmon lies at 13.11 eV, where that polarisation's ε₁ rises through zero and ε₂, with the free electrons' part, is 0.94.", "For light polarised across c, the ε₂ of the transitions between bands is already over 1 at 0.3 eV, the lowest energy that is looked at, so no onset is given. A clear window, in which it stays under 1 just above the plasmon, is looked for only where the plasmon lies under 5 eV.", "At 633 nm, by axis, ε is −2.5 + 17i across c and 2.9 + 18i along c. Depending on the polarisation, it reflects 54% across c and 50% along c, a contrast of 4 points.", "The absorption of a small sphere of it in water has no strong, clear peak between 0.5 and 5 eV, but rises to 62 μm² per μm³ by 5 eV. The sphere's plasmon needs ε₁ near −3.5 and a small ε₂.", "From 1.30 eV to 2.87 eV, ε₁ is negative for one polarisation and positive for another, and that is the widest of several such stretches. But to count as hyperbolic it has to be larger in size than ε₂ in both, and no such range is 0.05 eV wide. Within that stretch it comes nearest at 1.84 eV, where ε is −3.4 + 19i across c and 3.2 + 18i along c."]}, "run_times": {"this_property": ["r²SCAN single point with independent-particle optics (10 atoms, 256 k-points, 128-point k-mesh for the optics, 178 bands, k·p interpolation between the k-points): 2.4 min on 4 vCPUs (AMD EPYC)."]}}